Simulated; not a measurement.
{"material": "Pm-3m VTc(100) on P6/mmm LaZn₅(11-21)", "family": "joints between two conductors", "design": {"substrate": "LaZn5", "film": "VTc", "fit": 1}, "method": "One abrupt interface between two stoichiometric slabs in vacuum, at 0 K, with the film strained to the substrate. Indices are on the axes of each space group's standard setting. Each crystal was relaxed beforehand in r²SCAN+rVV10 in VASP. The learned potential PET-MAD ranked its faces and endings, and with D3 chose the arrangement, and but for magnetic metals and some other magnets set the film's thinning and inner displacements and each slab's far face, which DFT holds as they are. r²SCAN+rVV10 in our DFT code (PAW, 480 eV, dipole correction) relaxed up to 6 Å on each side of the interface, and the same atoms of each slab alone, for up to three pairs of endings. The values are those of the pair with the highest work of separation less the cost of its two cuts, which is the potential's less what the bare slabs gain in DFT.", "check_against_measurements": {"summary": "The works were compared with published values for 30 pairs. The 6 pairs of solid elements, whose values rest on estimated surface energies, were 0.27 J/m² off (root mean square), but the 24 of a metal on a carbide, nitride or boride, mostly measured as liquid drops and then raised by 28% (the median by which the solid metals' calculated surface energies exceed their liquids' measured surface tensions), were 1.3 J/m² too high on average, and their differences hardly beat predicting none (1.15 against 1.26 J/m²). The work functions of 41 faces, nearly all of elements, were 0.31 eV off, and 0.11 eV too low on average. Works between other compounds, and the distance, are unchecked. About a fifth of the library was added after this comparison: most of its magnets, ordered alloys and semimetals, every crystal of over 24 atoms, and those with Pr, Nd or a noble gas.", "properties": {"work of separation": {"bar": "missed, with an error in a change of 1.18 J/m², against a bar of 0.45 and 1.44 for predicting no change", "least_change_taken_as_resolved": "1.45 J/m²"}, "contact potential": {"bar": "missed, with an error in a change of 0.41 eV, against a bar of 0.30 and 0.82 for predicting no change", "least_change_taken_as_resolved": "0.45 eV"}}}, "warnings": ["Nothing tests how far the two crystals would react in time, or whether this interface could be grown. Other faces, endings or oxygen contents can give very different values."], "caution": "Some of these results are doubtful; see the notes after them.", "substrate": {"formula": "LaZn5", "space_group": "P6/mmm", "lattice_lengths_A": [5.41, 5.41, 4.183], "face": "(11-21)", "cells_in_the_ending": 1, "outer_planes_before_relaxing": "LaZn₄, Zn at 1.1 Å, LaZn₄ at 2.3 Å", "on_the_relaxed_bare_face": "each element's outermost atom lies at a depth of 0.0 Å for Zn and 0.1 Å for La", "bare_work_function_eV": 3.73}, "film": {"formula": "VTc", "space_group": "Pm-3m", "lattice_lengths_A": [3.003, 3.003, 3.003], "face": "(100)", "cells_in_the_ending": 1, "outer_planes_before_relaxing": "Tc, V at 1.5 Å", "on_the_relaxed_bare_face": "each element's outermost atom lies at a depth of 0.0 Å for Tc and 1.3 Å for V", "note": "The lattice lengths are the unstrained crystal's, and the bare levels the strained film's.", "bare_work_function_eV": 3.99}, "fit": "5 cells of VTc(100) on 1 of LaZn₅(11-21), with [02-1] along [1-213], in 46.7 Å² and 76 atoms; the film is strained by +4.9% and −1.3% in the plane and −0.5% along its normal", "values": {"work_of_separation_J_per_m2": 3.74, "shortest_distance_across_A": 2.57, "contact_potential_eV": 0.26}, "standard_errors": {"work_of_separation_J_per_m2": 0.05, "contact_potential_eV": 0.09, "shortest_distance_across_A": 0.02}, "definitions": {"work_of_separation_J_per_m2": "The energy to part the interface into two relaxed slabs, with the film still strained.", "shortest_distance_across_A": "The shortest distance between an atom of the substrate and one of the film.", "contact_potential_eV": "The film's work function less the substrate's, on the bare faces that join.", "standard_errors": "Rough allowances for tied endings, a field in a slab, charge in r²SCAN's bands or a semimetal's gap on the k-mesh. They aren't statistical, and leave out the method's own error."}, "search": ["the learned potential PET-MAD, with D3's dispersion, relaxed 32 placings of 4 pairs of endings, and has a work of separation of 4.04 J/m² for this one", "LaZn₅ ends, before relaxing and in one cell of its face, in LaZn₄, Zn at 1.1 Å, LaZn₄ at 2.3 Å", "VTc ends, before relaxing and in one cell of its face, in Tc, V at 1.5 Å"], "other_endings": ["in the same DFT with LaZn₅ ending in Zn, LaZn₄ at 1.1 Å, Zn at 2.3 Å, which ranks 0.10 J/m² behind: contact potential +0.09 eV and work of separation 3.64 J/m², with a bare work function of 3.90 eV for LaZn₅ and Tc–Zn nearest across (its joined cell's furthest atom, of Zn, moved 0.85 Å)", "in the same DFT with LaZn₅ ending in Zn, LaZn₄ at 1.1 Å, Zn at 2.3 Å and VTc ending in V, Tc at 1.5 Å, which ranks 0.44 J/m² behind: contact potential +0.10 eV and work of separation 3.32 J/m², with a bare work function of 3.90 eV for LaZn₅, a bare work function of 4.01 eV for VTc and V–Zn nearest across (its joined cell's furthest atom, of Zn, moved 0.89 Å)", "another pair of endings ties with the first, in this ranking or in the potential's alone, so its values could have come first"], "bonding": "shortest distance across 2.57 Å (Tc–Zn, the film's atom first); contacts within 1.17 times their covalent radii and 0.7 Å of both atoms' shortest: Tc–Zn 36.4 per nm² at 2.57–3.04 Å, V–Zn 8.6 per nm² at 2.81–2.99 Å, Tc–La 8.6 per nm² at 2.84–3.01 Å, V–La 2.1 per nm² at 3.37 Å", "structure": {"cell_A": [[6.838, 0.0, 0.0], [-0.419, 6.826, 0.0], [0.0, 0.0, 38.4]], "symbols": "Zn La Zn Zn Zn Zn Zn La Zn Zn Zn Zn Zn La Zn Zn Zn Zn Zn La Zn Zn Zn Zn Zn La Zn Zn Zn Zn Zn La Zn Zn Zn Zn V Tc V Tc V Tc V Tc V Tc V Tc V Tc V Tc V Tc V Tc V Tc V Tc V Tc V Tc V Tc V Tc V Tc V Tc V Tc V Tc", "substrate_atoms": 36, "positions_from_the_learned_potential_A": [[2.89, 3.7, 7.25], [5.14, 1.59, 7.92], [2.55, 6.16, 7.91], [0.42, 3.9, 7.91], [4.94, 4.93, 7.98], [1.79, 1.58, 7.98], [0.22, 6.22, 9.04], [2.54, 4.04, 10.29], [0.42, 1.73, 10.22], [4.72, 6.3, 10.22], [2.81, 0.61, 10.23], [5.97, 3.98, 10.23], [4.92, 1.81, 11.34], [-0.0, 6.43, 12.48], [4.7, 4.16, 12.48], [2.56, 1.88, 12.48], [0.21, 3.02, 12.48], [3.42, 6.43, 12.48], [2.35, 4.22, 13.61], [4.72, 1.99, 14.75], [2.13, 6.61, 14.66], [0.0, 4.31, 14.74], [4.49, 5.51, 14.72], [1.26, 2.06, 14.77], [-0.19, 6.69, 15.8], [2.25, 4.51, 16.9], [0.02, 2.16, 17.22], [4.49, 6.8, 17.24], [2.36, 0.99, 16.98], [5.35, 4.31, 16.81], [4.21, 2.33, 18.0], [0.15, 5.73, 18.98], [4.26, 4.35, 19.46], [1.65, 2.72, 19.39], [5.94, 1.54, 19.58], [3.35, 0.12, 19.41], [5.9, 1.5, 31.15], [4.91, 6.28, 29.91], [5.89, 1.5, 28.32], [4.91, 6.28, 26.89], [5.89, 1.5, 25.37], [4.91, 6.28, 23.95], [5.88, 1.55, 22.37], [4.93, 6.3, 21.08], [0.17, 5.59, 31.15], [6.45, 3.55, 29.91], [0.17, 5.6, 28.32], [6.45, 3.55, 26.89], [0.17, 5.59, 25.37], [6.44, 3.55, 23.95], [0.17, 5.58, 22.4], [6.43, 3.6, 21.07], [3.25, 0.13, 31.15], [2.26, 4.91, 29.91], [3.24, 0.14, 28.32], [2.26, 4.91, 26.89], [3.24, 0.13, 25.36], [2.26, 4.91, 23.94], [3.26, 0.13, 22.34], [2.24, 4.9, 21.01], [4.36, 4.23, 31.15], [3.8, 2.18, 29.91], [4.35, 4.23, 28.32], [3.8, 2.18, 26.89], [4.35, 4.23, 25.36], [3.79, 2.19, 23.93], [4.32, 4.24, 22.34], [3.79, 2.21, 20.98], [1.71, 2.86, 31.15], [1.14, 0.82, 29.91], [1.7, 2.87, 28.32], [1.15, 0.82, 26.89], [1.7, 2.86, 25.36], [1.15, 0.82, 23.95], [1.71, 2.85, 22.33], [1.17, 0.79, 21.09]], "relaxed_positions_A": [[2.89, 3.7, 7.25], [5.14, 1.59, 7.92], [2.55, 6.16, 7.91], [0.42, 3.9, 7.91], [4.94, 4.93, 7.98], [1.79, 1.58, 7.98], [0.22, 6.22, 9.04], [2.54, 4.04, 10.29], [0.42, 1.73, 10.22], [4.72, 6.3, 10.22], [2.81, 0.61, 10.23], [5.97, 3.98, 10.23], [4.92, 1.81, 11.34], [0.0, 6.43, 12.48], [4.7, 4.16, 12.48], [2.56, 1.88, 12.48], [0.21, 3.02, 12.48], [3.42, 6.43, 12.48], [2.35, 4.22, 13.61], [4.73, 1.99, 14.78], [2.13, 6.63, 14.66], [0.01, 4.33, 14.74], [4.49, 5.5, 14.74], [1.27, 2.07, 14.81], [-0.18, 6.7, 15.84], [2.28, 4.53, 16.87], [0.06, 2.17, 17.31], [4.54, 6.81, 17.35], [2.36, 0.99, 17.04], [5.39, 4.33, 16.85], [4.21, 2.35, 18.03], [0.17, 5.72, 19.07], [4.21, 4.35, 19.46], [1.68, 2.72, 19.4], [5.92, 1.52, 19.61], [3.37, 0.13, 19.43], [5.89, 1.5, 31.19], [4.9, 6.28, 29.95], [5.88, 1.51, 28.36], [4.9, 6.28, 26.93], [5.88, 1.5, 25.4], [4.91, 6.28, 23.98], [5.88, 1.53, 22.42], [4.91, 6.28, 21.11], [0.16, 5.6, 31.19], [6.44, 3.55, 29.95], [0.16, 5.6, 28.36], [6.44, 3.55, 26.93], [0.16, 5.6, 25.4], [6.44, 3.55, 23.98], [0.17, 5.58, 22.44], [6.43, 3.57, 21.09], [3.23, 0.14, 31.19], [2.25, 4.92, 29.95], [3.23, 0.14, 28.36], [2.25, 4.92, 26.93], [3.23, 0.14, 25.39], [2.25, 4.91, 23.97], [3.25, 0.13, 22.41], [2.24, 4.9, 21.05], [4.35, 4.23, 31.19], [3.79, 2.19, 29.95], [4.34, 4.24, 28.36], [3.79, 2.19, 26.93], [4.35, 4.23, 25.39], [3.79, 2.19, 23.97], [4.33, 4.23, 22.4], [3.79, 2.2, 21.04], [1.7, 2.87, 31.19], [1.13, 0.82, 29.95], [1.69, 2.87, 28.36], [1.14, 0.82, 26.93], [1.69, 2.87, 25.39], [1.14, 0.81, 23.98], [1.7, 2.85, 22.39], [1.17, 0.8, 21.09]], "largest_force_eV_per_A": 0.041}, "notes_on_the_results": {"warnings": ["The joined cell has rearranged, moving an atom of Zn in LaZn₅ by 2.0 Å, and another search could end elsewhere."]}, "run_times": ["structure search with the learned potential PET-MAD and D3 (76 atoms): 165 s on 16 vCPUs (AMD EPYC).", "r²SCAN+rVV10 relaxation of a slab in our DFT code, 7 runs (36 to 76 atoms): 56 to 639 s each on 16 vCPUs (AMD EPYC).", "r²SCAN+rVV10 single point of a slab in our DFT code, 7 runs (36 to 76 atoms): 31 to 448 s each on 16 vCPUs (AMD EPYC, Intel Xeon)."]}